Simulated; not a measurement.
{"formula": "Cu2HgSnSe2S2", "space_group": "Fmm2", "property": "Seebeck coefficient against doping and temperature", "of": {"carriers": "holes"}, "method": {"name": "Boltzmann equation at a constant relaxation time, on HSE06's bands with spin–orbit coupling, as our own script fitted them to its levels and r²SCAN's", "program": "The DFT code and BoltzTraP2 26.3.1", "known_error": "In our tests on five undoped semimetals at 300 K, it had the wrong sign in two, and missed the measured coefficients by 8 to 79 μV/K, while it gave another, Fe₂VAl, a false gap of about 1 eV. In later tests with the DFT code on ScAs and WSi₂, whose bands overlap by over 1 eV, it had the right signs, and missed their small coefficients by up to 7 μV/K. In our tests on 16 doped crystals with gaps under 1 eV in r²SCAN, it missed 66 measured coefficients by 20 μV/K in the median, and nine in ten by under 70."}, "notes": ["BoltzTraP2 interpolated the bands from 273 k-points that symmetry leaves distinct, and misses further points near the edges by about 1 meV.", "The undoped values hang on the gap, and the coefficient above all on the assumption that electrons and holes have the same relaxation time. At 300 and 600 K they hold only for a perfect crystal, since a real one's defects can outnumber so few carriers. At 300 K the coefficient can be tens of μV/K off, since the sums count no state over 18 kT from the Fermi level.", "Each mass is that of one parabolic band with as many holes and the same conductivity or Seebeck coefficient. Those are of the holes alone, and count the undoped crystal's own among them.", "The values without an axis are for grains of all orientations side by side.", "While one sign of carrier conducts, the coefficient depends on how the relaxation time changes with energy, and not on its length. The second set of values has scattering in proportion to the density of states, which in doped crystals missed measurements by more, nearly always falling short, and sometimes had the wrong sign.", "Doping only moves the Fermi level in the static crystal's bands, which is crude at 10²¹ per cm³. Phonon drag and polarons are left out, and whether the crystal can be so doped or so heated isn't calculated.", "The remaining notes are on the crystal's structure and ground state.", "r²SCAN puts Cu's and Ag's filled d levels too high, so such a compound's gap is typically 0.6 to 1.1 eV too narrow, and can close."], "caution": "Some of these results are doubtful; see the notes after them.", "structure": {"cell": {"a": 8.085, "b": 8.092, "c": 11.226}, "sites": [["Cu", "8b", 0.25, 0.25, 0], ["Hg", "4a", 0, 0, 0.2313], ["Sn", "4a", 0, 0, 0.7334], ["Se", "8c", 0, 0.2435, 0.8793], ["S", "8d", 0.2387, 0, 0.5965]], "relaxed_in": "r²SCAN", "starting_structure": "a calculated one from the Open Quantum Materials Database"}, "values": {"net_doping_per_cm3": [1e+18, 1e+19, 1e+20, 1e+21], "seebeck_coefficient_microvolt_per_K": {"300 K": [509, 319, 160, 59], "600 K": [589, 445, 258, 108], "900 K": [-69, 454, 318, 146]}, "seebeck_coefficient_with_scattering_by_density_of_states_microvolt_per_K": {"300 K": [395, 210, 84, 34], "600 K": [-221, 319, 168, 61], "900 K": [-316, -246, 203, 84]}, "seebeck_coefficient_by_axis_microvolt_per_K": {"a": {"300 K": [498, 309, 154, 57], "600 K": [593, 437, 252, 105], "900 K": [-16, 459, 312, 143]}, "b": {"300 K": [529, 338, 178, 64], "600 K": [594, 465, 276, 115], "900 K": [-102, 460, 333, 156]}, "c": {"300 K": [511, 319, 157, 57], "600 K": [579, 440, 253, 104], "900 K": [-92, 442, 311, 140]}}, "conductivity_over_relaxation_time_1e18_per_ohm_m_s": {"300 K": [0.036, 0.36, 3.4, 32], "600 K": [0.035, 0.34, 3.3, 32], "900 K": [0.17, 0.34, 3.2, 30]}, "conductivity_over_relaxation_time_by_axis_1e18_per_ohm_m_s": {"a": {"300 K": [0.049, 0.48, 4.4, 38], "600 K": [0.044, 0.42, 4.1, 37], "900 K": [0.17, 0.41, 3.8, 35]}, "b": {"300 K": [0.023, 0.23, 2.4, 28], "600 K": [0.026, 0.25, 2.6, 28], "900 K": [0.15, 0.28, 2.6, 27]}, "c": {"300 K": [0.037, 0.37, 3.5, 31], "600 K": [0.036, 0.34, 3.3, 30], "900 K": [0.17, 0.34, 3.1, 29]}}, "undoped_seebeck_coefficient_microvolt_per_K": {"300 K": -702, "600 K": -330, "900 K": -206}, "undoped_seebeck_coefficient_with_scattering_by_density_of_states_microvolt_per_K": {"300 K": -908, "600 K": -438, "900 K": -281}, "undoped_seebeck_coefficient_by_axis_microvolt_per_K": {"a": {"300 K": -605, "600 K": -284, "900 K": -175}, "b": {"300 K": -788, "600 K": -365, "900 K": -226}, "c": {"300 K": -721, "600 K": -341, "900 K": -218}}, "undoped_conductivity_over_relaxation_time_1e18_per_ohm_m_s": {"300 K": 3.4e-05, "600 K": 0.02, "900 K": 0.22}, "undoped_conductivity_over_relaxation_time_by_axis_1e18_per_ohm_m_s": {"a": {"300 K": 3.4e-05, "600 K": 0.02, "900 K": 0.21}, "b": {"300 K": 3e-05, "600 K": 0.019, "900 K": 0.2}, "c": {"300 K": 3.8e-05, "600 K": 0.022, "900 K": 0.23}}, "undoped_carriers_of_each_sign_per_cm3": {"300 K": 120000000000000.0, "600 K": 7.8e+16, "900 K": 9.6e+17}, "fermi_level_below_the_valence_band_top_eV": {"300 K": [-0.08, -0.01, 0.07, 0.24], "600 K": [-0.23, -0.11, 0.02, 0.22], "900 K": [-0.37, -0.23, -0.04, 0.2]}, "conductivity_mass_in_electron_masses": {"300 K": [0.78, 0.79, 0.82, 0.87], "600 K": [0.83, 0.84, 0.84, 0.88], "900 K": [0.87, 0.87, 0.88, 0.93]}, "seebeck_mass_in_electron_masses": {"300 K": [1.1, 1.2, 1.5, 2.0], "600 K": [1.6, 1.6, 1.7, 2.0], "900 K": [1.8, 1.8, 1.8, 2.0]}, "highest_power_factor_over_relaxation_time_1e10_W_per_m_K2_s": {"300 K": 12, "600 K": 37, "900 K": 64}, "doping_at_that_power_factor_per_cm3": {"300 K": 6e+20, "600 K": 9e+20, "900 K": 1e+21}, "seebeck_coefficient_at_that_power_factor_microvolt_per_K": {"300 K": 77, "600 K": 116, "900 K": 146}, "with_a_coefficient_of_at_least_100_microvolt_per_K": {"highest_power_factor_over_relaxation_time_1e10_W_per_m_K2_s": {"300 K": 11}, "doping_at_that_power_factor_per_cm3": {"300 K": 3e+20}, "seebeck_coefficient_at_that_power_factor_microvolt_per_K": {"300 K": 101}}, "gap_of_these_bands_eV": 0.54}, "ground_state": {"method": "r²SCAN", "program": "dft", "energy_above_hull_meV_per_atom": 25, "magnetic_order": "none"}, "notes_on_the_results": {"notes": ["The bands are r²SCAN's, corrected by a fit to HSE06's own levels at 62 k-points. Near the edges the fit misses a point that is left out of it by about 11 meV, on average.", "The bands have a gap of 0.54 eV, against a gap of 0.06 eV in r²SCAN with spin–orbit coupling. HSE06 was made self-consistent on a thin k-mesh, which can widen a narrow gap by about 0.05 eV.", "Within 0.3 eV of their top, the valence bands have maxima at a point near k = (0.04, 0.01, 0.01) (one valley, in one spin–orbit branch), at Γ (one valley, 0.09 eV lower) and at Γ (one valley, 0.13 eV lower). Here k is in the reciprocal axes of the conventional cell. Valleys with a barrier of under 15 meV between them count as one. Where the coupling parts the spins, a valley that is named for a point may lie beside it.", "The undoped crystal's own electrons and holes change the coefficient by 10 μV/K or more up to 10¹⁸ per cm³ at 600 K and up to 10¹⁹ at 900 K, and the second set's often at heavier doping and lower temperature too. Those values, of which some even have their sign reversed, hang on the gap, and on giving electrons and holes the same relaxation time.", "The highest power factor is sought among the dopings of 10¹⁷ to 10²¹ per cm³ that give the coefficient the carriers' own sign, and leave the Fermi level within 0.5 eV of the gap. At 900 K it is still rising at one of those limits. At 300 K its coefficient is under 100 μV/K in size, so the carriers' own conduction of heat would leave a poor thermoelectric."]}, "run_times": {"this_property": ["r²SCAN+SOC single point with band energies, 8 runs (8 atoms, 288 k-points): from 26 s (bands at 27 k-points) to 49 s (bands at 106 k-points) on 16 vCPUs (AMD EPYC), summing to 4.2 min.", "Gaussian-process model of a hybrid's correction to the bands, 4 runs: 2 s each on 4 vCPUs (Intel Xeon), summing to 8 s.", "HSE06+SOC single point with band energies, 3 runs (8 atoms, 16 k-points, light settings): from 2.1 min to 2.6 min (both of those: bands at 17 k-points) on 16 vCPUs (AMD EPYC), summing to 6.9 min.", "BoltzTraP2, band interpolation and Boltzmann transport (8 atoms, 10 bands, 273 irreducible k-points): 11 s on 4 vCPUs (Intel Xeon).", "BoltzTraP2, band interpolation and search for valleys (8 atoms, 10 bands, 273 irreducible k-points): 11 s on 4 vCPUs (Intel Xeon).", "Together these used 3.0 vCPU-hours."]}}